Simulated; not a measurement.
{"molecule": "WOI", "what": "How iodooxotungsten ionises, takes up an electron and breaks into ions, in the gas", "formula": "IOW", "about": "Each species is calculated as one molecule in vacuum, in its lowest form found. Molecules are chosen to fill series, and some have never been made.", "series": ["The ions of MOI, in the gas", "The ions of W(O)X, in the gas", "The ions of WOₙI, in the gas", "The ions of WOIₙ, in the gas", "Ions by the loss of O from MOI, in the gas", "Ions by the loss of O from W(O)X, in the gas", "Ions by the loss of O from WOIₙ, in the gas", "Ions by the loss of I from MOI, in the gas", "Ions by the loss of X from W(O)X, in the gas", "Ions by the loss of I from WOₙI, in the gas"], "method": {"program": "PySCF 2.15.1, with density fitting. Our own code converges most of its orbitals, by direct minimisation, moves the atoms, and does some of its sums in a faster order.", "structures": "Relaxed in ωB97X-D3(BJ) and def2-TZVP (def2-SVP on C and H past 12 atoms), with core potentials beyond Kr, and with diffuse s and p functions for an anion. Differences of its forces gave the harmonic vibrations. Hirshfeld's charges and spins rest on spherical, spin-restricted Hartree–Fock atoms in their ground configurations, with fractional fillings.", "search": "A neutral's shapes, conformers and spins were searched with the learned potential OrbMol-v2, and then with DFT. Each ion was relaxed in its likely spins, first in def2-SVP, from the neutral's structure, from forms that the potential proposed and, with up to 8 atoms, from stretched and bent ones. It's the lowest form that any start reached, even if its bonds changed. Other isomers weren't searched for, and may lie lower.", "energies": "Differences of single points on those structures, with all electrons and scalar relativity (X2C), in x2c-TZVPPall with diffuse s, p and d functions (on H, x2c-TZVPall with a diffuse s). Each electronic state is the lowest found in ωB97X-D3(BJ), and the other methods start from it. Open shells are unrestricted, and so is a singlet where that was found to lower it. The main method is ωB97M-V, whose VV10 term is added after convergence, and B2GP-PLYP is a double hybrid. Each species has the spin that is lowest in ωB97M-V, unless all three other functionals put another lower. PBE0, and r²SCAN more so, tend to spread a hole or an extra electron too widely, which makes such ions too stable. An anion counts only if it holds its electron, in ωB97M-V and at its own structure, since the energy of one that doesn't depends on the basis.", "CCSD(T)": "On BHandHLYP's determinant of the same state, in x2c-QZVPPall with diffuse s to f functions (on H, x2c-TZVPPall with diffuse s and p). The empty orbitals are cut to the natural ones with fillings over about 10⁻⁴, and MP2 adds the rest. The valence is correlated, with the outer core of groups 1 to 12 and the filled d shell of groups 13 and 14. It isn't extrapolated to a complete basis.", "shared_terms": "Every method's value includes the same spin–orbit shift, from two-component X2C with Boettger's screening, in a split-valence basis, with 30% exact and 70% non-collinear Slater exchange, whose spin part is scaled where a transition metal's spin would otherwise change. In tests that scaling itself lowered a state by up to 0.14 eV (2% of an ionisation energy), and which states had it isn't recorded. The shift can also miss much of a degenerate level's lowering, which matters most in small radicals of heavy metals. Adiabatic values and thresholds are for 0 K, with the same unscaled zero-point energies. Vertical ones have none. An affinity is positive where the anion lies below the neutral.", "neutrals_whose_search_was_refined_in_PBE0-D3(BJ)_in_dft": ["WI", "WO"]}, "checks_against_measurements": ["On 24 measured vertical ionisation energies of transition metals' compounds (d⁰ and d¹⁰ halides and oxides, metallocenes and two carbonyls), ωB97M-V is off by a mean of 0.22 eV (2.3%), which passes the limit of 5% that was set beforehand, as do its trends. It had no case like this one, so this counts as unchecked.", "On 23 measured adiabatic ionisation energies of transition metals' compounds (small oxides, carbonyls, Cp compounds and three monofluorides), ωB97M-V is off by a mean of 0.22 eV (2.9%), which passes the limit of 5% that was set beforehand, as do its trends. It had no case like this one, so this counts as unchecked.", "On 36 measured adiabatic electron affinities of transition metals' compounds (mostly oxides and carbonyls, with only two halides), ωB97M-V is off by a mean of 0.20 eV (9.8%), which passes the limit of 12% that was set beforehand, as do its trends. It had no case like this one, so this counts as unchecked.", "On 14 measured vertical detachment energies (two thirds of them of metal halides' closed-shell anions), ωB97M-V is off by a mean of 0.13 eV (2.7%), but that is too few to judge. It gave no value for 1 more. Its mean signed error is -2.0%, and its largest is 0.22 eV. Its differences between related molecules are 17% off, and 5 of the 5 that are clearly not zero have the right sign. The other methods' mean errors are PBE0-D3(BJ) 11.1% on 14, r²SCAN-D4 15.0% on 14, B2GP-PLYP-D3(BJ) 5.4% on 14, CCSD(T) 1.2% on 14.", "On 16 measured thresholds of dissociative ionisation (of halomethanes, three hydrides and three carbonyls), ωB97M-V is off by a mean of 0.25 eV (2.1%), which passes the limit of 3% that was set beforehand, as do its trends. It had no case like this one, so this counts as unchecked.", "Vertical affinities and the other thresholds have no check of their own."], "check_of_the_search": "120 of these molecules, of up to 25 atoms, were drawn at random and calculated again from other starts, with twice the search. Of 63 main-group ones, 59 kept their ionisation energies and adiabatic affinity within 0.05 eV (about 0.5% of an ionisation energy), and in 1 a value changed by over 0.2 eV or only one search found the ion. Of 57 with a transition metal, 54 kept their ionisation energies and adiabatic affinity within 0.05 eV (about 0.5% of an ionisation energy), and in none a value changed by over 0.2 eV or only one search found the ion.", "check_in_a_second_code": "Psi4 1.11 repeated ωB97M-V's single points for 56 small molecules drawn at random, from its own first guess and with no search for the electronic state. Of 99 adiabatic ionisation energies and affinities, 88 agree within 0.02 eV (about 0.2% of an ionisation energy, or 1% of an affinity), and 9 differ by over 0.1 eV. In 8 of those Psi4's total energies are the higher, as they would be if it stopped in a higher state. The median difference is 0.3 meV. ", "doubts": ["ωB97X-D3(BJ)'s bonds from iodine to heavy atoms are often 1 to 2% shorter than PBE0-D3(BJ)'s, and probably too short and stiff. We estimate that this lowers every method's vertical affinity and detachment energy by about 0.05 eV for each iodine, and by up to 0.3 eV (10 to 17%) in SnI4.", "Some of these results are doubtful; see the notes after them."], "ionisation": {"vertical_ionisation_energy": {"eV": {"ωB97M-V": 8.66, "PBE0-D3(BJ)": 8.64, "r²SCAN-D4": 8.6, "B2GP-PLYP-D3(BJ)": 8.48, "CCSD(T)": 8.54}, "agreement": "They agree on its sign, and span 0.18 eV (2% of ωB97M-V's).", "of_which_eV": {"spin–orbit": -0.05}}, "adiabatic_ionisation_energy": {"eV": {"ωB97M-V": 8.24, "PBE0-D3(BJ)": 8.18, "r²SCAN-D4": 8.13, "B2GP-PLYP-D3(BJ)": 8.02, "CCSD(T)": 8.16}, "agreement": "They agree on its sign, and span 0.22 eV (3% of ωB97M-V's).", "of_which_eV": {"zero-point": 0.01, "spin–orbit": -0.05}}, "the_ion's_relaxation_from_the_neutral's_structure_in_ωB97M-V_eV": -0.44, "the_orbital_that_is_emptied_in_ωB97M-V": {"percent_on": {"W 5d": 37, "W 6s": 36, "O 2p": 11, "I 5p": 11, "beyond the free atoms' filled and partly filled shells": 6}, "rms_radius_Å": 1.7, "without_that_electron_it_is_a": "triplet"}}, "attachment": {"vertical_electron_affinity": {"eV": {"ωB97M-V": 1.89, "PBE0-D3(BJ)": 1.62, "r²SCAN-D4": 1.5, "B2GP-PLYP-D3(BJ)": 1.76, "CCSD(T)": 1.8}, "agreement": "They agree on its sign, and span 0.39 eV (21% of ωB97M-V's).", "of_which_eV": {"spin–orbit": 0.06}}, "adiabatic_electron_affinity": {"eV": {"ωB97M-V": 2.01, "PBE0-D3(BJ)": 1.7, "r²SCAN-D4": 1.56, "B2GP-PLYP-D3(BJ)": 1.88, "CCSD(T)": 1.93}, "agreement": "They agree on its sign, and span 0.45 eV (22% of ωB97M-V's).", "of_which_eV": {"zero-point": 0.01, "spin–orbit": 0.05}}, "anion's_vertical_detachment_energy": {"eV": {"ωB97M-V": 2.09, "PBE0-D3(BJ)": 1.77, "r²SCAN-D4": 1.62, "B2GP-PLYP-D3(BJ)": 1.93, "CCSD(T)": 1.96}, "agreement": "They agree on its sign, and span 0.47 eV (22% of ωB97M-V's).", "of_which_eV": {"spin–orbit": 0.06}}, "the_ion's_relaxation_from_the_neutral's_structure_in_ωB97M-V_eV": -0.12, "the_extra_electron's_orbital_in_the_relaxed_anion_in_ωB97M-V": {"percent_on": {"W 6s": 61, "W 5d": 28, "O 2p": 4, "beyond the free atoms' filled and partly filled shells": 4}, "rms_radius_Å": 2.0, "without_that_electron_it_is_a": "quartet"}}, "breaking": {"a_threshold_is": "The least energy that an electron has to bring, for two parts at rest in their lowest forms. An ion can appear later than that, since no barrier or rate of breaking is calculated, and attachment happens only at the molecule's resonances, which aren't calculated either. A negative threshold means that the step gives out energy. To break a bond into neutrals or an ion pair, an electron usually has to excite the molecule first, which can take several eV more than the energy given. Only the breaks that are listed were calculated, and another, such as one within a ligand or the loss of H2 or HX, may need less.", "breaks": [{"parts": [{"species": "WI", "name": "tungsten monoiodide", "spins": {"WI": "sextet", "WI⁺": "quintet", "WI⁻": "quintet"}, "in_ωB97M-V_eV": {"adiabatic ionisation energy": 7.64, "adiabatic electron affinity": 1.81}}, {"species": "O", "name": "oxygen atom", "spins": {"O": "triplet", "O⁺": "quartet", "O⁻": "doublet"}, "in_ωB97M-V_eV": {"adiabatic ionisation energy": 13.79, "adiabatic electron affinity": 1.47}}], "thresholds": [{"bond dissociation energy at 0 K": "WOI → WI + O", "eV": {"ωB97M-V": 7.38, "PBE0-D3(BJ)": 7.26, "r²SCAN-D4": 7.59, "B2GP-PLYP-D3(BJ)": 7.7, "CCSD(T)": 7.54}, "agreement": "They agree on its sign, and span 0.44 eV (6% of ωB97M-V's).", "of_which_eV": {"zero-point": -0.07, "spin–orbit": 0.09}}, {"dissociative ionisation": "e⁻ + WOI → WI⁺ + O + 2 e⁻", "eV": {"ωB97M-V": 15.02, "PBE0-D3(BJ)": 14.89, "r²SCAN-D4": 15.22, "B2GP-PLYP-D3(BJ)": 15.2, "CCSD(T)": 15.09}, "agreement": "They agree on its sign, and span 0.33 eV (2% of ωB97M-V's).", "of_which_eV": {"zero-point": -0.07, "spin–orbit": -0.13}, "dissociation_energy_of_WOI⁺_into_these_in_ωB97M-V_eV": 6.78}, {"dissociative ionisation": "e⁻ + WOI → WI + O⁺ + 2 e⁻", "eV": {"ωB97M-V": 21.17, "PBE0-D3(BJ)": 21.09, "r²SCAN-D4": 21.28, "B2GP-PLYP-D3(BJ)": 21.35, "CCSD(T)": 21.04}, "agreement": "They agree on its sign, and span 0.31 eV (1% of ωB97M-V's).", "of_which_eV": {"zero-point": -0.07, "spin–orbit": 0.09}, "dissociation_energy_of_WOI⁺_into_these_in_ωB97M-V_eV": 12.92}, {"dissociative attachment": "e⁻ + WOI → WI⁻ + O", "eV": {"ωB97M-V": 5.57, "PBE0-D3(BJ)": 5.8, "r²SCAN-D4": 6.18, "B2GP-PLYP-D3(BJ)": 6.07, "CCSD(T)": 5.77}, "agreement": "They agree on its sign, and span 0.61 eV (11% of ωB97M-V's).", "of_which_eV": {"zero-point": -0.08, "spin–orbit": -0.17}, "dissociation_energy_of_WOI⁻_into_these_in_ωB97M-V_eV": 7.58}, {"dissociative attachment": "e⁻ + WOI → WI + O⁻", "eV": {"ωB97M-V": 5.91, "PBE0-D3(BJ)": 5.9, "r²SCAN-D4": 6.1, "B2GP-PLYP-D3(BJ)": 6.33, "CCSD(T)": 6.15}, "agreement": "They agree on its sign, and span 0.43 eV (7% of ωB97M-V's).", "of_which_eV": {"zero-point": -0.07, "spin–orbit": 0.09}, "dissociation_energy_of_WOI⁻_into_these_in_ωB97M-V_eV": 7.92}, {"ion pair": "e⁻ + WOI → WI⁺ + O⁻ + e⁻", "eV": {"ωB97M-V": 13.55, "PBE0-D3(BJ)": 13.53, "r²SCAN-D4": 13.73, "B2GP-PLYP-D3(BJ)": 13.82, "CCSD(T)": 13.7}, "agreement": "They agree on its sign, and span 0.29 eV (2% of ωB97M-V's).", "of_which_eV": {"zero-point": -0.07, "spin–orbit": -0.13}}]}, {"parts": [{"species": "WO", "name": "tungsten monoxide", "spins": {"WO": "triplet", "WO⁺": "quartet", "WO⁻": "quartet"}, "in_ωB97M-V_eV": {"adiabatic ionisation energy": 8.07, "adiabatic electron affinity": 0.99}}, {"species": "I", "name": "iodine atom", "spins": {"I": "doublet", "I⁺": "triplet", "I⁻": "singlet"}, "in_ωB97M-V_eV": {"adiabatic ionisation energy": 10.32, "adiabatic electron affinity": 2.92}}], "thresholds": [{"bond dissociation energy at 0 K": "WOI → WO + I", "eV": {"ωB97M-V": 2.93, "PBE0-D3(BJ)": 3.36, "r²SCAN-D4": 3.57, "B2GP-PLYP-D3(BJ)": 3.18, "CCSD(T)": 2.95}, "agreement": "They agree on its sign, and span 0.64 eV (22% of ωB97M-V's).", "of_which_eV": {"zero-point": -0.02, "spin–orbit": -0.29}}, {"dissociative ionisation": "e⁻ + WOI → WO⁺ + I + 2 e⁻", "eV": {"ωB97M-V": 11.0, "PBE0-D3(BJ)": 11.1, "r²SCAN-D4": 11.15, "B2GP-PLYP-D3(BJ)": 11.06, "CCSD(T)": 10.92}, "agreement": "They agree on its sign, and span 0.23 eV (2% of ωB97M-V's).", "of_which_eV": {"zero-point": -0.01, "spin–orbit": -0.25}, "dissociation_energy_of_WOI⁺_into_these_in_ωB97M-V_eV": 2.76}, {"dissociative ionisation": "e⁻ + WOI → WO + I⁺ + 2 e⁻", "eV": {"ωB97M-V": 13.26, "PBE0-D3(BJ)": 13.72, "r²SCAN-D4": 13.95, "B2GP-PLYP-D3(BJ)": 13.45, "CCSD(T)": 13.21}, "agreement": "They agree on its sign, and span 0.74 eV (6% of ωB97M-V's).", "of_which_eV": {"zero-point": -0.02, "spin–orbit": -0.5}, "dissociation_energy_of_WOI⁺_into_these_in_ωB97M-V_eV": 5.01}, {"dissociative attachment": "e⁻ + WOI → WO⁻ + I", "eV": {"ωB97M-V": 1.95, "PBE0-D3(BJ)": 2.31, "r²SCAN-D4": 2.41, "B2GP-PLYP-D3(BJ)": 2.34, "CCSD(T)": 2.02}, "agreement": "They agree on its sign, and span 0.46 eV (24% of ωB97M-V's).", "of_which_eV": {"zero-point": -0.03, "spin–orbit": -0.4}, "dissociation_energy_of_WOI⁻_into_these_in_ωB97M-V_eV": 3.96}, {"dissociative attachment": "e⁻ + WOI → WO + I⁻", "eV": {"ωB97M-V": 0.01, "PBE0-D3(BJ)": 0.39, "r²SCAN-D4": 0.57, "B2GP-PLYP-D3(BJ)": 0.27, "CCSD(T)": 0.02}, "agreement": "They leave its sign open, as one is within 0.05 eV of zero, and span 0.56 eV.", "of_which_eV": {"zero-point": -0.02, "spin–orbit": 0.01}, "dissociation_energy_of_WOI⁻_into_these_in_ωB97M-V_eV": 2.02}, {"ion pair": "e⁻ + WOI → WO⁺ + I⁻ + e⁻", "eV": {"ωB97M-V": 8.08, "PBE0-D3(BJ)": 8.13, "r²SCAN-D4": 8.15, "B2GP-PLYP-D3(BJ)": 8.15, "CCSD(T)": 7.98}, "agreement": "They agree on its sign, and span 0.17 eV (2% of ωB97M-V's).", "of_which_eV": {"zero-point": -0.01, "spin–orbit": 0.05}}]}], "notes": ["In ωB97M-V the lowest dissociative ionisation here is e⁻ + WOI → WO⁺ + I + 2 e⁻, at 11.00 eV. It's the lowest in the other methods too.", "In ωB97M-V the lowest dissociative attachment here is e⁻ + WOI → WO + I⁻, at 0.01 eV. It's the lowest in the other methods too."]}, "structures": [{"species": "WOI", "spin": "quartet", "⟨S²⟩_in_ωB97M-V": 3.77, "spins_relaxed": ["doublet", "quartet"], "electronic_energies_of_other_low_spins_over_this_one_eV": {"doublet": {"ωB97M-V": 0.49, "PBE0-D3(BJ)": 0.58, "r²SCAN-D4": 0.4, "B2GP-PLYP-D3(BJ)": 0.49, "note": "This is a mixture of spins (⟨S²⟩ is 1.60 in ωB97M-V), so the pure doublet's gap may differ much."}}, "starts_relaxed": {"by the learned potential": 18, "by DFT": 10}, "in_ωB97X-D3(BJ)": {"parts": [{"part": "W", "count": 1, "Hirshfeld_charge_e": 0.45, "Hirshfeld_spin": 2.92}, {"part": "O", "count": 1, "distances_Å": {"W–O": 1.683}, "Hirshfeld_charge_e": -0.32, "Hirshfeld_spin": -0.01}, {"part": "I", "count": 1, "distances_Å": {"W–I": 2.615}, "Hirshfeld_charge_e": -0.14, "Hirshfeld_spin": 0.09}], "angles_degrees": {"I–W–O": [137]}, "zero_point_energy_eV": 0.086, "harmonic_wavenumbers_cm⁻¹": "110 221 1053", "atoms_Å": "W 0.000 0.000 0.000; O 1.556 0.576 0.281; I -2.197 0.903 -1.092"}}, {"species": "WOI⁺", "spin": "triplet", "⟨S²⟩_in_ωB97M-V": 2.02, "spins_relaxed": ["singlet", "triplet", "quintet"], "electronic_energies_of_other_low_spins_over_this_one_eV": {"singlet": {"ωB97M-V": 0.29, "PBE0-D3(BJ)": 0.34, "r²SCAN-D4": 0.22, "B2GP-PLYP-D3(BJ)": 0.28, "note": "This is a mixture of spins (⟨S²⟩ is 0.96 in ωB97M-V), so the pure singlet's gap may differ much. It's probably about twice as large."}}, "starts_relaxed": {"by the learned potential": 60, "by DFT": 18}, "in_ωB97X-D3(BJ)": {"parts": [{"part": "W", "count": 1, "Hirshfeld_charge_e": 0.95, "Hirshfeld_spin": 1.95}, {"part": "O", "count": 1, "distances_Å": {"W–O": 1.643}, "Hirshfeld_charge_e": -0.16, "Hirshfeld_spin": -0.06}, {"part": "I", "count": 1, "distances_Å": {"W–I": 2.499}, "Hirshfeld_charge_e": 0.21, "Hirshfeld_spin": 0.11}], "angles_degrees": {"I–W–O": [110]}, "zero_point_energy_eV": 0.099, "harmonic_wavenumbers_cm⁻¹": "183 267 1140", "atoms_Å": "W 0.000 0.000 0.000; O 1.441 0.774 0.150; I -1.639 1.485 -1.164"}}, {"species": "WOI⁻", "spin": "triplet", "⟨S²⟩_in_ωB97M-V": 2.03, "spins_relaxed": ["singlet", "triplet", "quintet"], "electronic_energies_of_other_low_spins_over_this_one_eV": {"singlet": {"ωB97M-V": 0.36, "PBE0-D3(BJ)": 0.27, "r²SCAN-D4": -0.04, "B2GP-PLYP-D3(BJ)": 0.27, "note": "This is a mixture of spins (⟨S²⟩ is 1.00 in ωB97M-V), so the pure singlet's gap may differ much. It's probably about twice as large."}}, "starts_relaxed": {"by the learned potential": 60, "by DFT": 24}, "in_ωB97X-D3(BJ)": {"parts": [{"part": "W", "count": 1, "Hirshfeld_charge_e": -0.17, "Hirshfeld_spin": 2.03}, {"part": "O", "count": 1, "distances_Å": {"W–O": 1.71}, "Hirshfeld_charge_e": -0.43, "Hirshfeld_spin": -0.06}, {"part": "I", "count": 1, "distances_Å": {"W–I": 2.725}, "Hirshfeld_charge_e": -0.4, "Hirshfeld_spin": 0.03}], "angles_degrees": {"I–W–O": [151]}, "zero_point_energy_eV": 0.076, "harmonic_wavenumbers_cm⁻¹": "62 170 997", "atoms_Å": "W 0.000 0.000 0.000; O 1.643 0.406 0.237; I -2.413 0.413 -1.195"}}], "notes_on_the_results": {"doubts": ["CCSD(T) is unsure, since its triples move it by 0.67 eV for e⁻ + WOI → WI + O⁺ + 2 e⁻ (and over 0.6 eV for 1 more threshold).", "The spin–orbit shift, which is only rough for a transition metal's ions, is 0.50 eV for e⁻ + WOI → WO + I⁺ + 2 e⁻ (and over 0.3 eV for 1 more threshold).", "The methods disagree on the spin of WOI⁻: the singlet is lower in r²SCAN-D4, by up to 0.04 eV. The relaxed WOI⁻ is taken as the triplet in every method.", "The methods disagree on the spin of WI⁻: the septet is lower in PBE0-D3(BJ) and r²SCAN-D4, by up to 0.22 eV. The relaxed WI⁻ is taken as the quintet in every method.", "The methods disagree on the spin of WO: the singlet is lower in r²SCAN-D4, by up to 0.03 eV. The relaxed WO is taken as the triplet in every method."]}, "run_times": ["search over shapes, conformers and spins, with the learned potential OrbMol-v2 (3 atoms): 13 s on 4 vCPUs (Intel Xeon).", "ωB97X-D3(BJ) relaxations of a neutral species, with its vibrations, and its single points in four functionals and with spin–orbit coupling, and its ions at that structure, its Hartree–Fock orbitals and its dipole in small fields, in PySCF, 5 runs (1 to 3 atoms): 36 to 788 s each on 4 vCPUs (AMD EPYC).", "CCSD(T) in a quadruple-zeta basis, in PySCF, 9 runs (2 to 3 atoms): 130 to 520 s each on 8 vCPUs (AMD EPYC, Intel Xeon).", "search over the ions' shapes, conformers and spins, with the learned potential OrbMol-v2 (3 atoms): 25 s on 4 vCPUs (AMD EPYC).", "ωB97X-D3(BJ) relaxations of a cation, with its vibrations, and its single points in four functionals and with spin–orbit coupling, in PySCF, 5 runs (1 to 3 atoms): 7 to 594 s each on 4 vCPUs (AMD EPYC, Intel Xeon).", "ωB97X-D3(BJ) relaxations of an anion, with its vibrations, and its single points in four functionals and with spin–orbit coupling, in PySCF, 5 runs (1 to 3 atoms): 10 to 894 s each on 4 vCPUs (AMD EPYC, Intel Xeon).", "CCSD(T) in a quadruple-zeta basis, in PySCF, 9 runs (1 to 2 atoms): 5 to 152 s each on 4 vCPUs (AMD EPYC)."]}